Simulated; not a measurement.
{"formula": "Ca2TeO5", "space_group": "C2/c", "property": "effective masses", "method": {"name": "r²SCAN without spin–orbit coupling or phonons, as the bare bands' conductivity masses, averaged over each edge's carriers at 300 K", "program": "The DFT code and BoltzTraP2 26.3.1", "known_error": "We have no test on bands as narrow as its holes', whose masses depend strongly on the functional, and whose real carriers often hop as small polarons, while in our tests the electrons' masses of 12 semiconductors were 8% off HSE06's."}, "notes": ["A carrier's mass is the harmonic mean over directions.", "The distance to the next band is the least at one k-point, among the states within 0.1 eV of the edge.", "Coordinates of k are in the reciprocal axes of the conventional cell.", "The remaining notes are on the crystal's structure and ground state.", "The gap in r²SCAN is typically 20 to 30% too narrow, by our tests."], "structure": {"cell": {"a": 12.021, "b": 5.632, "c": 7.229, "beta": 123.25}, "sites": [["Ca", "8f", 0.1566, 0.48, 0.4923], ["Te", "4a", 0, 0, 0], ["O", "4e", 0, 0.84, 0.25], ["O", "8f", 0.0559, 0.3009, 0.1358], ["O", "8f", 0.1813, 0.0907, 0.6264]], "relaxed_in": "r²SCAN", "starting_structure": "a calculated one from the Open Quantum Materials Database"}, "values": {"electron_mass_mₑ": 0.52, "electron_masses_by_direction_mₑ": {"at 2° from the normal to the bc plane": 0.47, "along b": 0.53, "at 2° from c": 0.55}, "electron_density_of_states_mass_mₑ": 0.5, "effective_density_of_conduction_states_at_300_K_per_cm3": 8.9e+18, "conduction_bottom_at": "Γ", "distance_to_the_next_conduction_band_eV": 1.84, "hole_mass_mₑ": 5.2, "hole_masses_by_direction_mₑ": {"at 3° from the normal to the ab plane": 3.2, "at 3° from a": 5.1, "along b": 15}, "hole_density_of_states_mass_mₑ": 5.2, "effective_density_of_valence_states_at_300_K_per_cm3": 3e+20, "valence_top_at": "zone-boundary point k = (1, 0, 0)", "distance_to_the_next_valence_band_eV": 0.06}, "ground_state": {"method": "r²SCAN", "program": "dft", "energy_above_hull_meV_per_atom": 40, "magnetic_order": "none"}, "notes_on_the_results": {"notes": ["The remaining notes are on the crystal's structure and ground state.", "Another structure of this formula, one built by analogy with a form of Ca₂UO₅, in space group P2_1/c, lies 38 meV per atom below the crystal."]}, "run_times": {"this_property": ["r²SCAN single point with band energies, 5 runs (16 atoms, 48 k-points): from 8 s (bands at 78 k-points) to 22 s (bands at 320 k-points) on 16 vCPUs (AMD EPYC), summing to 75 s.", "BoltzTraP2, band interpolation and Boltzmann transport (16 atoms, 5 bands, 490 irreducible k-points): 10 s on 4 vCPUs (AMD EPYC).", "Together these used 21 vCPU-minutes."]}}